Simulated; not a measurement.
{"material": "amorphous La₀.₇Si₀.₃O₁.₂N₀.₃ on GaN", "family": "amorphous insulators on GaN and silicon carbide", "design": {"channel": "GaN", "host": "La", "guest": "Si", "share": 0.3, "nitrogen": 0.2}, "what": "one periodic stack of amorphous La₀.₇Si₀.₃O₁.₂N₀.₃ and GaN(0001), with two interfaces", "formula": "Ga120La28H18N134O54Si12", "method": "Quenched from the melt with the learned potential PET-MAD, and partly relaxed in r²SCAN with the channel's inner planes held. The barriers use this stack's line-up, HSE06 edges for the channel, and dielectric-dependent PBE0 edges for the vibrating glass. The channel is two mirrored halves, whose backs are capped with hydrogen and face each other across a gap.", "check_against_measurements": {"summary": "Barriers for holes were compared with 18 photoemission values from three groups, mostly of simple oxides on GaN. A change of insulator within one group's values was 0.63 eV off, against 1.03 eV for predicting no change, but among the metal oxides alone it was hardly better than predicting no change. Barriers for electrons failed the same check (1.6 eV off, no better than no change), and oxynitrides, the interface's own dipole and the other properties are unchecked.", "properties": {"barrier for holes": {"bar": "missed, with an error in a change of 0.63 eV, where 0.5 was allowed and predicting no change gives 1.03", "least_change_taken_as_resolved": "0.65 eV"}}, "failed": {"barrier for electrons": "an error in a change of 1.63 eV, against a bar of 0.50 and 1.60 for predicting no change"}}, "known_limit": "Against 12 measured cases on GaN and SiC, ten of this method's conduction edges were within about 0.8 eV, as often high as low. MgO's was about 3 eV too low, and that of an oxide of Al and Ti 1.5 eV too high. So a change in the barrier for electrons between insulators was no better than predicting none.", "caveats": ["By our own rule, a cell is partly crystallised if its cations' strongest Bragg peak is over half a perfect crystal's. Glassy ones have 0.15 to 0.4 of it, and some lie between.", "The hybrid's gaps of these glasses can miss those of real films by about 2 eV either way. Silica's is 9.9 eV against a measured 8.9 (Afanas'ev and Stesmans, 2000), and MgO's barriers on GaN are 2.3 eV for holes and 0.1 for electrons, against a measured 1.2 and 2.8 (Supardan and colleagues, 2019)."], "against_photoemission": "This very pair wasn't compared. In the check's La₂O₃ on GaN, the barrier for holes is 0.97 eV below one group's measured value. Nitrogen moves the valence edge, and this design may miss by another amount.", "quench_ps": 13.8, "partly_crystallised": false, "strongest_bragg_peak_of_the_cations": 0.298, "barriers_ev": {"electrons": 2.05, "holes": -0.547}, "r2scan_gap_at_one_k_point_ev": 0.036, "largest_force_left_ev_angstrom": 0.094, "structure_from_learned_potential": {"lattice_angstrom": [[9.567, 5.524, 0.0], [-9.567, 5.524, 0.0], [0.0, 0.0, 46.51]], "sites_fractional": [["Ga", 0.9954, 0.4935, 0.6039], ["Ga", 0.168, 0.8375, 0.604], ["Ga", 0.9992, 0.9959, 0.6023], ["Ga", 0.1627, 0.331, 0.6009], ["Ga", 0.33, 0.6707, 0.6031], ["Ga", 0.3348, 0.1672, 0.5938], ["Ga", 0.4922, 0.5003, 0.6055], ["Ga", 0.6643, 0.8304, 0.5935], ["Ga", 0.5036, 0.0044, 0.6054], ["Ga", 0.6649, 0.3392, 0.6032], ["Ga", 0.8251, 0.6642, 0.607], ["Ga", 0.8331, 0.1658, 0.6026], ["N", 0.1621, 0.6662, 0.5901], ["N", 0.3369, 0.0006, 0.5884], ["N", 0.1648, 0.164, 0.5883], ["N", 0.3282, 0.5018, 0.5903], ["N", 0.4985, 0.8355, 0.5889], ["N", 0.4987, 0.3375, 0.5885], ["N", 0.6621, 0.6622, 0.5889], ["N", 0.8336, 0.9994, 0.5889], ["N", 0.668, 0.1707, 0.5911], ["N", 0.8324, 0.5025, 0.5901], ["N", 0.9955, 0.8287, 0.5909], ["N", 0.9965, 0.3295, 0.5885], ["Ga", 0.1653, 0.666, 0.5477], ["Ga", 0.3335, 0.9976, 0.5462], ["Ga", 0.165, 0.1664, 0.5457], ["Ga", 0.3337, 0.501, 0.5476], ["Ga", 0.4974, 0.8335, 0.5462], ["Ga", 0.5024, 0.3361, 0.5462], ["Ga", 0.667, 0.6634, 0.5465], ["Ga", 0.8353, 0.0021, 0.5459], ["Ga", 0.6666, 0.1674, 0.5479], ["Ga", 0.834, 0.501, 0.548], ["Ga", 0.9989, 0.8313, 0.5481], ["Ga", 0.9993, 0.3338, 0.5467], ["N", 0.0, 0.5, 0.5337], ["N", 0.1667, 0.8333, 0.5337], ["N", 0.0, 0.0, 0.5337], ["N", 0.1667, 0.3333, 0.5337], ["N", 0.3333, 0.6667, 0.5337], ["N", 0.3333, 0.1667, 0.5337], ["N", 0.5, 0.5, 0.5337], ["N", 0.6667, 0.8333, 0.5337], ["N", 0.5, 0.0, 0.5337], ["N", 0.6667, 0.3333, 0.5337], ["N", 0.8333, 0.6667, 0.5337], ["N", 0.8333, 0.1667, 0.5337], ["Ga", 0.0, 0.5, 0.4916], ["Ga", 0.1667, 0.8333, 0.4916], ["Ga", 0.0, 0.0, 0.4916], ["Ga", 0.1667, 0.3333, 0.4916], ["Ga", 0.3333, 0.6667, 0.4916], ["Ga", 0.3333, 0.1667, 0.4916], ["Ga", 0.5, 0.5, 0.4916], ["Ga", 0.6667, 0.8333, 0.4916], ["Ga", 0.5, 0.0, 0.4916], ["Ga", 0.6667, 0.3333, 0.4916], ["Ga", 0.8333, 0.6667, 0.4916], ["Ga", 0.8333, 0.1667, 0.4916], ["N", 0.1667, 0.6667, 0.4778], ["N", 0.3333, 1.0, 0.4778], ["N", 0.1667, 0.1667, 0.4778], ["N", 0.3333, 0.5, 0.4778], ["N", 0.5, 0.8333, 0.4778], ["N", 0.5, 0.3333, 0.4778], ["N", 0.6667, 0.6667, 0.4778], ["N", 0.8333, 1.0, 0.4778], ["N", 0.6667, 0.1667, 0.4778], ["N", 0.8333, 0.5, 0.4778], ["N", 0.0, 0.8333, 0.4778], ["N", 1.0, 0.3333, 0.4778], ["Ga", 0.1667, 0.6667, 0.4357], ["Ga", 0.3333, 1.0, 0.4357], ["Ga", 0.1667, 0.1667, 0.4357], ["Ga", 0.3333, 0.5, 0.4357], ["Ga", 0.5, 0.8333, 0.4357], ["Ga", 0.5, 0.3333, 0.4357], ["Ga", 0.6667, 0.6667, 0.4357], ["Ga", 0.8333, 1.0, 0.4357], ["Ga", 0.6667, 0.1667, 0.4357], ["Ga", 0.8333, 0.5, 0.4357], ["Ga", 0.0, 0.8333, 0.4357], ["Ga", 1.0, 0.3333, 0.4357], ["N", 0.0, 0.5, 0.422], ["N", 0.1667, 0.8333, 0.422], ["N", 0.0, 0.0, 0.422], ["N", 0.1667, 0.3333, 0.422], ["N", 0.3333, 0.6667, 0.422], ["N", 0.3333, 0.1667, 0.422], ["N", 0.5, 0.5, 0.422], ["N", 0.6667, 0.8333, 0.422], ["N", 0.5, 0.0, 0.422], ["N", 0.6667, 0.3333, 0.422], ["N", 0.8333, 0.6667, 0.422], ["N", 0.8333, 0.1667, 0.422], ["Ga", 0.0, 0.5, 0.3799], ["Ga", 0.1667, 0.8333, 0.3799], ["Ga", 0.0, 0.0, 0.3799], ["Ga", 0.1667, 0.3333, 0.3799], ["Ga", 0.3333, 0.6667, 0.3799], ["Ga", 0.3333, 0.1667, 0.3799], ["Ga", 0.5, 0.5, 0.3799], ["Ga", 0.6667, 0.8333, 0.3799], ["Ga", 0.5, 0.0, 0.3799], ["Ga", 0.6667, 0.3333, 0.3799], ["Ga", 0.8333, 0.6667, 0.3799], ["Ga", 0.8333, 0.1667, 0.3799], ["N", 0.1667, 0.6667, 0.3661], ["N", 0.3333, 1.0, 0.3661], ["N", 0.1667, 0.1667, 0.3661], ["N", 0.3333, 0.5, 0.3661], ["N", 0.5, 0.8333, 0.3661], ["N", 0.5, 0.3333, 0.3661], ["N", 0.6667, 0.6667, 0.3661], ["N", 0.8333, 1.0, 0.3661], ["N", 0.6667, 0.1667, 0.3661], ["N", 0.8333, 0.5, 0.3661], ["N", 0.0, 0.8333, 0.3661], ["N", 1.0, 0.3333, 0.3661], ["H", 0.3333, 1.0, 0.3442], ["H", 0.1667, 0.1667, 0.3442], ["H", 0.3333, 0.5, 0.3442], ["H", 0.5, 0.8333, 0.3442], ["H", 0.6667, 0.6667, 0.3442], ["H", 0.6667, 0.1667, 0.3442], ["H", 0.8333, 0.5, 0.3442], ["H", 0.0, 0.8333, 0.3442], ["H", 1.0, 0.3333, 0.3442], ["Ga", 0.0021, 0.4961, 0.0011], ["Ga", 0.1683, 0.8347, 0.0092], ["Ga", 0.0033, 0.003, 0.0002], ["Ga", 0.1723, 0.3329, 0.0024], ["Ga", 0.3356, 0.668, 0.0036], ["Ga", 0.3349, 0.1696, 0.0026], ["Ga", 0.504, 0.4986, 0.0004], ["Ga", 0.6648, 0.8327, 0.0014], ["Ga", 0.5038, 0.0007, 0.0011], ["Ga", 0.6651, 0.327, 0.9964], ["Ga", 0.836, 0.6673, 0.9974], ["Ga", 0.8392, 0.1699, 0.9992], ["N", 0.1659, 0.6657, 0.0146], ["N", 0.3374, 0.0017, 0.0138], ["N", 0.1672, 0.1647, 0.0156], ["N", 0.3374, 0.5014, 0.0143], ["N", 0.5016, 0.8356, 0.0155], ["N", 0.5045, 0.3322, 0.0138], ["N", 0.6715, 0.6685, 0.0129], ["N", 0.8348, 0.0004, 0.0123], ["N", 0.6708, 0.1663, 0.0125], ["N", 0.8332, 0.498, 0.0111], ["N", 1.0, 0.8342, 0.0133], ["N", 0.0035, 0.3323, 0.0149], ["Ga", 0.1661, 0.6643, 0.0577], ["Ga", 0.3362, 0.0024, 0.0575], ["Ga", 0.1664, 0.1664, 0.0571], ["Ga", 0.3343, 0.4995, 0.0566], ["Ga", 0.501, 0.8342, 0.0572], ["Ga", 0.5019, 0.334, 0.056], ["Ga", 0.6673, 0.6667, 0.0557], ["Ga", 0.8335, 0.0008, 0.0557], ["Ga", 0.6682, 0.1679, 0.0555], ["Ga", 0.8323, 0.4993, 0.0549], ["Ga", 0.9971, 0.8331, 0.0568], ["Ga", 0.0, 0.3326, 0.0566], ["N", 0.0, 0.5, 0.0696], ["N", 0.1667, 0.8333, 0.0696], ["N", 0.0, 0.0, 0.0696], ["N", 0.1667, 0.3333, 0.0696], ["N", 0.3333, 0.6667, 0.0696], ["N", 0.3333, 0.1667, 0.0696], ["N", 0.5, 0.5, 0.0696], ["N", 0.6667, 0.8333, 0.0696], ["N", 0.5, 0.0, 0.0696], ["N", 0.6667, 0.3333, 0.0696], ["N", 0.8333, 0.6667, 0.0696], ["N", 0.8333, 0.1667, 0.0696], ["Ga", 0.0, 0.5, 0.1117], ["Ga", 0.1667, 0.8333, 0.1117], ["Ga", 0.0, 0.0, 0.1117], ["Ga", 0.1667, 0.3333, 0.1117], ["Ga", 0.3333, 0.6667, 0.1117], ["Ga", 0.3333, 0.1667, 0.1117], ["Ga", 0.5, 0.5, 0.1117], ["Ga", 0.6667, 0.8333, 0.1117], ["Ga", 0.5, 0.0, 0.1117], ["Ga", 0.6667, 0.3333, 0.1117], ["Ga", 0.8333, 0.6667, 0.1117], ["Ga", 0.8333, 0.1667, 0.1117], ["N", 0.1667, 0.6667, 0.1254], ["N", 0.3333, 1.0, 0.1254], ["N", 0.1667, 0.1667, 0.1254], ["N", 0.3333, 0.5, 0.1254], ["N", 0.5, 0.8333, 0.1254], ["N", 0.5, 0.3333, 0.1254], ["N", 0.6667, 0.6667, 0.1254], ["N", 0.8333, 1.0, 0.1254], ["N", 0.6667, 0.1667, 0.1254], ["N", 0.8333, 0.5, 0.1254], ["N", 0.0, 0.8333, 0.1254], ["N", 1.0, 0.3333, 0.1254], ["Ga", 0.1667, 0.6667, 0.1675], ["Ga", 0.3333, 1.0, 0.1675], ["Ga", 0.1667, 0.1667, 0.1675], ["Ga", 0.3333, 0.5, 0.1675], ["Ga", 0.5, 0.8333, 0.1675], ["Ga", 0.5, 0.3333, 0.1675], ["Ga", 0.6667, 0.6667, 0.1675], ["Ga", 0.8333, 1.0, 0.1675], ["Ga", 0.6667, 0.1667, 0.1675], ["Ga", 0.8333, 0.5, 0.1675], ["Ga", 0.0, 0.8333, 0.1675], ["Ga", 1.0, 0.3333, 0.1675], ["N", 0.0, 0.5, 0.1813], ["N", 0.1667, 0.8333, 0.1813], ["N", 0.0, 0.0, 0.1813], ["N", 0.1667, 0.3333, 0.1813], ["N", 0.3333, 0.6667, 0.1813], ["N", 0.3333, 0.1667, 0.1813], ["N", 0.5, 0.5, 0.1813], ["N", 0.6667, 0.8333, 0.1813], ["N", 0.5, 0.0, 0.1813], ["N", 0.6667, 0.3333, 0.1813], ["N", 0.8333, 0.6667, 0.1813], ["N", 0.8333, 0.1667, 0.1813], ["Ga", 0.0, 0.5, 0.2234], ["Ga", 0.1667, 0.8333, 0.2234], ["Ga", 0.0, 0.0, 0.2234], ["Ga", 0.1667, 0.3333, 0.2234], ["Ga", 0.3333, 0.6667, 0.2234], ["Ga", 0.3333, 0.1667, 0.2234], ["Ga", 0.5, 0.5, 0.2234], ["Ga", 0.6667, 0.8333, 0.2234], ["Ga", 0.5, 0.0, 0.2234], ["Ga", 0.6667, 0.3333, 0.2234], ["Ga", 0.8333, 0.6667, 0.2234], ["Ga", 0.8333, 0.1667, 0.2234], ["N", 0.1667, 0.6667, 0.2371], ["N", 0.3333, 1.0, 0.2371], ["N", 0.1667, 0.1667, 0.2371], ["N", 0.3333, 0.5, 0.2371], ["N", 0.5, 0.8333, 0.2371], ["N", 0.5, 0.3333, 0.2371], ["N", 0.6667, 0.6667, 0.2371], ["N", 0.8333, 1.0, 0.2371], ["N", 0.6667, 0.1667, 0.2371], ["N", 0.8333, 0.5, 0.2371], ["N", 0.0, 0.8333, 0.2371], ["N", 1.0, 0.3333, 0.2371], ["H", 0.3333, 1.0, 0.2591], ["H", 0.1667, 0.1667, 0.2591], ["H", 0.3333, 0.5, 0.2591], ["H", 0.5, 0.8333, 0.2591], ["H", 0.6667, 0.6667, 0.2591], ["H", 0.6667, 0.1667, 0.2591], ["H", 0.8333, 0.5, 0.2591], ["H", 0.0, 0.8333, 0.2591], ["H", 1.0, 0.3333, 0.2591], ["O", 0.3809, 0.8871, 0.8537], ["O", 0.1588, 0.6787, 0.8828], ["Si", 0.1848, 0.2114, 0.818], ["La", 0.9066, 0.7883, 0.7281], ["Si", 0.4972, 0.3394, 0.7105], ["La", 0.2887, 0.4841, 0.6749], ["O", 0.9552, 0.7165, 0.7708], ["O", 0.8244, 0.9278, 0.869], ["La", 0.8102, 0.8561, 0.9239], ["La", 0.1491, 0.4684, 0.8676], ["Si", 0.998, 0.1567, 0.654], ["O", 0.4836, 0.1884, 0.7012], ["O", 0.5071, 0.4913, 0.9612], ["O", 0.8791, 0.2078, 0.9588], ["N", 0.4889, 0.4972, 0.6454], ["O", 0.6276, 0.6604, 0.9064], ["O", 0.3535, 0.4932, 0.8844], ["O", 0.9866, 0.4667, 0.643], ["N", 0.4657, 0.5028, 0.7992], ["La", 0.5981, 0.8424, 0.6717], ["La", 0.7081, 0.5898, 0.7911], ["N", 0.7521, 0.0433, 0.8219], ["N", 0.7932, 0.6446, 0.6478], ["La", 0.4385, 0.9754, 0.7307], ["La", 0.6044, 0.1439, 0.8481], ["La", 0.0043, 0.6515, 0.6658], ["O", 0.8585, 0.3989, 0.7726], ["O", 0.0291, 0.5222, 0.8293], ["O", 0.6878, 0.7184, 0.7523], ["O", 0.4901, 0.9772, 0.96], ["N", 0.6521, 0.3888, 0.826], ["O", 0.1986, 0.168, 0.915], ["La", 0.4531, 0.2355, 0.7871], ["La", 0.4318, 0.5853, 0.7469], ["La", 0.0667, 0.5481, 0.7463], ["O", 0.1363, 0.2938, 0.6404], ["O", 0.8251, 0.3263, 0.7182], ["N", 0.6015, 0.9453, 0.8183], ["La", 0.2382, 0.0848, 0.6744], ["La", 0.0554, 0.7003, 0.9276], ["O", 0.3499, 0.6988, 0.9641], ["O", 0.6323, 0.8393, 0.9612], ["O", 0.8589, 0.6887, 0.9577], ["O", 0.3411, 0.7065, 0.6436], ["N", 0.0199, 0.0808, 0.8279], ["Si", 0.3418, 0.8561, 0.6552], ["Si", 0.0335, 0.3411, 0.9497], ["O", 0.0248, 0.0241, 0.9596], ["O", 0.0433, 0.3574, 0.915], ["La", 0.0958, 0.1943, 0.7361], ["N", 0.3039, 0.1818, 0.8356], ["O", 0.9543, 0.9752, 0.7575], ["O", 0.3646, 0.6352, 0.8352], ["Si", 0.7881, 0.2645, 0.7506], ["Si", 0.8482, 0.9665, 0.8344], ["O", 0.8468, 0.3088, 0.8615], ["La", 0.4321, 0.1189, 0.9241], ["O", 0.628, 0.4624, 0.6914], ["O", 0.4614, 0.7906, 0.9168], ["N", 0.2549, 0.5708, 0.7808], ["Si", 0.2307, 0.8342, 0.8682], ["Si", 0.1691, 0.1658, 0.949], ["Si", 0.6364, 0.4977, 0.656], ["O", 0.1213, 0.8417, 0.8454], ["La", 0.9416, 0.3041, 0.8105], ["O", 0.3434, 0.3173, 0.7011], ["O", 0.6276, 0.051, 0.8904], ["O", 0.9664, 0.8131, 0.9035], ["La", 0.1021, 0.0211, 0.8742], ["Si", 0.4884, 0.8353, 0.95], ["O", 0.3318, 0.8365, 0.6898], ["O", 0.3034, 0.1596, 0.963], ["O", 0.0098, 0.022, 0.6423], ["O", 0.1341, 0.9958, 0.7125], ["La", 0.7227, 0.9399, 0.7713], ["O", 0.4786, 0.6632, 0.6981], ["N", 0.1988, 0.8651, 0.6441], ["O", 0.6435, 0.2959, 0.9569], ["O", 0.8863, 0.1925, 0.7586], ["O", 0.0241, 0.1652, 0.6878], ["O", 0.2082, 0.1895, 0.783], ["O", 0.8036, 0.8234, 0.8151], ["La", 0.7038, 0.2164, 0.6757], ["O", 0.1882, 0.4529, 0.7216], ["N", 0.5045, 0.9901, 0.6457], ["O", 0.2517, 0.9366, 0.8958], ["La", 0.374, 0.5327, 0.9309], ["O", 0.8801, 0.5121, 0.907], ["Si", 0.3218, 0.5166, 0.8083], ["La", 0.3677, 0.8116, 0.8024], ["La", 0.6722, 0.4899, 0.929], ["O", 0.0417, 0.4858, 0.962], ["O", 0.642, 0.012, 0.7021], ["La", 0.8707, 0.5346, 0.8548], ["O", 0.6269, 0.1576, 0.7594], ["O", 0.5215, 0.3795, 0.7444], ["O", 0.3176, 0.9816, 0.7778], ["O", 0.6429, 0.3553, 0.6429], ["O", 0.8484, 0.1412, 0.6435], ["O", 0.0108, 0.6615, 0.7134], ["N", 0.1881, 0.3643, 0.824], ["La", 0.7854, 0.2566, 0.9108], ["La", 0.0825, 0.9228, 0.7943], ["N", 0.5667, 0.2969, 0.8934], ["La", 0.543, 0.8021, 0.8691], ["La", 0.4695, 0.3929, 0.8567], ["N", 0.1669, 0.3151, 0.9608], ["O", 0.4844, 0.8265, 0.7572]]}, "structure_after_r2scan": {"lattice_angstrom": [[9.567, 5.524, 0.0], [-9.567, 5.524, 0.0], [0.0, 0.0, 46.51]], "sites_fractional": [["Ga", 0.9975, 0.4947, 0.6044], ["Ga", 0.1667, 0.8365, 0.6043], ["Ga", 0.9971, 0.9952, 0.6025], ["Ga", 0.1622, 0.3305, 0.6012], ["Ga", 0.3302, 0.671, 0.6034], ["Ga", 0.3355, 0.1679, 0.5948], ["Ga", 0.4922, 0.5004, 0.6055], ["Ga", 0.6636, 0.83, 0.6004], ["Ga", 0.5028, 0.0022, 0.6059], ["Ga", 0.6649, 0.3378, 0.6033], ["Ga", 0.8222, 0.6618, 0.6074], ["Ga", 0.8325, 0.1649, 0.6027], ["N", 0.1627, 0.6665, 0.5897], ["N", 0.3361, 0.0008, 0.5886], ["N", 0.165, 0.1636, 0.5884], ["N", 0.327, 0.5012, 0.5902], ["N", 0.4979, 0.8346, 0.5889], ["N", 0.4995, 0.3369, 0.5882], ["N", 0.6617, 0.6626, 0.589], ["N", 0.8329, 0.9992, 0.5888], ["N", 0.6672, 0.1695, 0.5909], ["N", 0.833, 0.5012, 0.5901], ["N", 0.9942, 0.8281, 0.5909], ["N", 0.9964, 0.3297, 0.5885], ["Ga", 0.1658, 0.6662, 0.548], ["Ga", 0.3338, 0.9976, 0.5468], ["Ga", 0.1649, 0.1662, 0.5462], ["Ga", 0.3335, 0.5012, 0.5479], ["Ga", 0.4994, 0.8334, 0.5473], ["Ga", 0.5024, 0.3362, 0.5465], ["Ga", 0.667, 0.6658, 0.5475], ["Ga", 0.8332, 0.0, 0.5469], ["Ga", 0.6663, 0.167, 0.5482], ["Ga", 0.8342, 0.5012, 0.5484], ["Ga", 0.9985, 0.8311, 0.5485], ["Ga", 0.999, 0.3337, 0.5471], ["N", 0.0, 0.5, 0.5337], ["N", 0.1667, 0.8333, 0.5337], ["N", 0.0, 0.0, 0.5337], ["N", 0.1667, 0.3333, 0.5337], ["N", 0.3333, 0.6667, 0.5337], ["N", 0.3333, 0.1667, 0.5337], ["N", 0.5, 0.5, 0.5337], ["N", 0.6667, 0.8333, 0.5337], ["N", 0.5, 0.0, 0.5337], ["N", 0.6667, 0.3333, 0.5337], ["N", 0.8333, 0.6667, 0.5337], ["N", 0.8333, 0.1667, 0.5337], ["Ga", 0.0, 0.5, 0.4916], ["Ga", 0.1667, 0.8333, 0.4916], ["Ga", 0.0, 0.0, 0.4916], ["Ga", 0.1667, 0.3333, 0.4916], ["Ga", 0.3333, 0.6667, 0.4916], ["Ga", 0.3333, 0.1667, 0.4916], ["Ga", 0.5, 0.5, 0.4916], ["Ga", 0.6667, 0.8333, 0.4916], ["Ga", 0.5, 0.0, 0.4916], ["Ga", 0.6667, 0.3333, 0.4916], ["Ga", 0.8333, 0.6667, 0.4916], ["Ga", 0.8333, 0.1667, 0.4916], ["N", 0.1667, 0.6667, 0.4778], ["N", 0.3333, 1.0, 0.4778], ["N", 0.1667, 0.1667, 0.4778], ["N", 0.3333, 0.5, 0.4778], ["N", 0.5, 0.8333, 0.4778], ["N", 0.5, 0.3333, 0.4778], ["N", 0.6667, 0.6667, 0.4778], ["N", 0.8333, 1.0, 0.4778], ["N", 0.6667, 0.1667, 0.4778], ["N", 0.8333, 0.5, 0.4778], ["N", 0.0, 0.8333, 0.4778], ["N", 1.0, 0.3333, 0.4778], ["Ga", 0.1667, 0.6667, 0.4357], ["Ga", 0.3333, 1.0, 0.4357], ["Ga", 0.1667, 0.1667, 0.4357], ["Ga", 0.3333, 0.5, 0.4357], ["Ga", 0.5, 0.8333, 0.4357], ["Ga", 0.5, 0.3333, 0.4357], ["Ga", 0.6667, 0.6667, 0.4357], ["Ga", 0.8333, 1.0, 0.4357], ["Ga", 0.6667, 0.1667, 0.4357], ["Ga", 0.8333, 0.5, 0.4357], ["Ga", 0.0, 0.8333, 0.4357], ["Ga", 1.0, 0.3333, 0.4357], ["N", 0.0, 0.5, 0.422], ["N", 0.1667, 0.8333, 0.422], ["N", 0.0, 0.0, 0.422], ["N", 0.1667, 0.3333, 0.422], ["N", 0.3333, 0.6667, 0.422], ["N", 0.3333, 0.1667, 0.422], ["N", 0.5, 0.5, 0.422], ["N", 0.6667, 0.8333, 0.422], ["N", 0.5, 0.0, 0.422], ["N", 0.6667, 0.3333, 0.422], ["N", 0.8333, 0.6667, 0.422], ["N", 0.8333, 0.1667, 0.422], ["Ga", 0.0, 0.5, 0.3799], ["Ga", 0.1667, 0.8333, 0.3799], ["Ga", 0.0, 0.0, 0.3799], ["Ga", 0.1667, 0.3333, 0.3799], ["Ga", 0.3333, 0.6667, 0.3799], ["Ga", 0.3333, 0.1667, 0.3799], ["Ga", 0.5, 0.5, 0.3799], ["Ga", 0.6667, 0.8333, 0.3799], ["Ga", 0.5, 0.0, 0.3799], ["Ga", 0.6667, 0.3333, 0.3799], ["Ga", 0.8333, 0.6667, 0.3799], ["Ga", 0.8333, 0.1667, 0.3799], ["N", 0.1667, 0.6667, 0.3661], ["N", 0.3333, 1.0, 0.3661], ["N", 0.1667, 0.1667, 0.3661], ["N", 0.3333, 0.5, 0.3661], ["N", 0.5, 0.8333, 0.3661], ["N", 0.5, 0.3333, 0.3661], ["N", 0.6667, 0.6667, 0.3661], ["N", 0.8333, 1.0, 0.3661], ["N", 0.6667, 0.1667, 0.3661], ["N", 0.8333, 0.5, 0.3661], ["N", 0.0, 0.8333, 0.3661], ["N", 1.0, 0.3333, 0.3661], ["H", 0.3333, 1.0, 0.3442], ["H", 0.1667, 0.1667, 0.3442], ["H", 0.3333, 0.5, 0.3442], ["H", 0.5, 0.8333, 0.3442], ["H", 0.6667, 0.6667, 0.3442], ["H", 0.6667, 0.1667, 0.3442], ["H", 0.8333, 0.5, 0.3442], ["H", 0.0, 0.8333, 0.3442], ["H", 1.0, 0.3333, 0.3442], ["Ga", 0.0053, 0.5002, 0.0011], ["Ga", 0.1679, 0.8341, 0.9965], ["Ga", 0.0035, 0.0012, 0.0001], ["Ga", 0.1717, 0.333, 0.0025], ["Ga", 0.3335, 0.6687, 0.0037], ["Ga", 0.3341, 0.1675, 0.002], ["Ga", 0.503, 0.4996, 0.0005], ["Ga", 0.6652, 0.834, 0.0016], ["Ga", 0.5009, 0.0009, 0.0012], ["Ga", 0.6655, 0.3281, 0.9965], ["Ga", 0.8381, 0.6716, 0.9976], ["Ga", 0.8388, 0.1704, 0.9992], ["N", 0.1666, 0.6678, 0.0148], ["N", 0.3353, 0.0009, 0.0137], ["N", 0.1673, 0.1653, 0.0156], ["N", 0.337, 0.5018, 0.0146], ["N", 0.5018, 0.8362, 0.0157], ["N", 0.5038, 0.3328, 0.0137], ["N", 0.6704, 0.669, 0.0133], ["N", 0.8355, 0.0018, 0.0126], ["N", 0.6708, 0.1666, 0.0128], ["N", 0.8336, 0.4991, 0.0113], ["N", 0.0013, 0.8353, 0.0135], ["N", 0.0029, 0.333, 0.015], ["Ga", 0.166, 0.6675, 0.0562], ["Ga", 0.3326, 0.9991, 0.0557], ["Ga", 0.1664, 0.166, 0.0567], ["Ga", 0.3341, 0.5, 0.0564], ["Ga", 0.5006, 0.8343, 0.0569], ["Ga", 0.5011, 0.3332, 0.0555], ["Ga", 0.6679, 0.667, 0.0554], ["Ga", 0.8342, 0.0009, 0.0554], ["Ga", 0.6675, 0.1674, 0.0552], ["Ga", 0.8326, 0.4998, 0.0544], ["Ga", 0.0004, 0.8333, 0.0552], ["Ga", 0.0001, 0.3333, 0.0563], ["N", 0.0, 0.5, 0.0696], ["N", 0.1667, 0.8333, 0.0696], ["N", 0.0, 0.0, 0.0696], ["N", 0.1667, 0.3333, 0.0696], ["N", 0.3333, 0.6667, 0.0696], ["N", 0.3333, 0.1667, 0.0696], ["N", 0.5, 0.5, 0.0696], ["N", 0.6667, 0.8333, 0.0696], ["N", 0.5, 0.0, 0.0696], ["N", 0.6667, 0.3333, 0.0696], ["N", 0.8333, 0.6667, 0.0696], ["N", 0.8333, 0.1667, 0.0696], ["Ga", 0.0, 0.5, 0.1117], ["Ga", 0.1667, 0.8333, 0.1117], ["Ga", 0.0, 0.0, 0.1117], ["Ga", 0.1667, 0.3333, 0.1117], ["Ga", 0.3333, 0.6667, 0.1117], ["Ga", 0.3333, 0.1667, 0.1117], ["Ga", 0.5, 0.5, 0.1117], ["Ga", 0.6667, 0.8333, 0.1117], ["Ga", 0.5, 0.0, 0.1117], ["Ga", 0.6667, 0.3333, 0.1117], ["Ga", 0.8333, 0.6667, 0.1117], ["Ga", 0.8333, 0.1667, 0.1117], ["N", 0.1667, 0.6667, 0.1254], ["N", 0.3333, 1.0, 0.1254], ["N", 0.1667, 0.1667, 0.1254], ["N", 0.3333, 0.5, 0.1254], ["N", 0.5, 0.8333, 0.1254], ["N", 0.5, 0.3333, 0.1254], ["N", 0.6667, 0.6667, 0.1254], ["N", 0.8333, 1.0, 0.1254], ["N", 0.6667, 0.1667, 0.1254], ["N", 0.8333, 0.5, 0.1254], ["N", 0.0, 0.8333, 0.1254], ["N", 1.0, 0.3333, 0.1254], ["Ga", 0.1667, 0.6667, 0.1675], ["Ga", 0.3333, 1.0, 0.1675], ["Ga", 0.1667, 0.1667, 0.1675], ["Ga", 0.3333, 0.5, 0.1675], ["Ga", 0.5, 0.8333, 0.1675], ["Ga", 0.5, 0.3333, 0.1675], ["Ga", 0.6667, 0.6667, 0.1675], ["Ga", 0.8333, 1.0, 0.1675], ["Ga", 0.6667, 0.1667, 0.1675], ["Ga", 0.8333, 0.5, 0.1675], ["Ga", 0.0, 0.8333, 0.1675], ["Ga", 1.0, 0.3333, 0.1675], ["N", 0.0, 0.5, 0.1813], ["N", 0.1667, 0.8333, 0.1813], ["N", 0.0, 0.0, 0.1813], ["N", 0.1667, 0.3333, 0.1813], ["N", 0.3333, 0.6667, 0.1813], ["N", 0.3333, 0.1667, 0.1813], ["N", 0.5, 0.5, 0.1813], ["N", 0.6667, 0.8333, 0.1813], ["N", 0.5, 0.0, 0.1813], ["N", 0.6667, 0.3333, 0.1813], ["N", 0.8333, 0.6667, 0.1813], ["N", 0.8333, 0.1667, 0.1813], ["Ga", 0.0, 0.5, 0.2234], ["Ga", 0.1667, 0.8333, 0.2234], ["Ga", 0.0, 0.0, 0.2234], ["Ga", 0.1667, 0.3333, 0.2234], ["Ga", 0.3333, 0.6667, 0.2234], ["Ga", 0.3333, 0.1667, 0.2234], ["Ga", 0.5, 0.5, 0.2234], ["Ga", 0.6667, 0.8333, 0.2234], ["Ga", 0.5, 0.0, 0.2234], ["Ga", 0.6667, 0.3333, 0.2234], ["Ga", 0.8333, 0.6667, 0.2234], ["Ga", 0.8333, 0.1667, 0.2234], ["N", 0.1667, 0.6667, 0.2371], ["N", 0.3333, 1.0, 0.2371], ["N", 0.1667, 0.1667, 0.2371], ["N", 0.3333, 0.5, 0.2371], ["N", 0.5, 0.8333, 0.2371], ["N", 0.5, 0.3333, 0.2371], ["N", 0.6667, 0.6667, 0.2371], ["N", 0.8333, 1.0, 0.2371], ["N", 0.6667, 0.1667, 0.2371], ["N", 0.8333, 0.5, 0.2371], ["N", 0.0, 0.8333, 0.2371], ["N", 1.0, 0.3333, 0.2371], ["H", 0.3333, 1.0, 0.2591], ["H", 0.1667, 0.1667, 0.2591], ["H", 0.3333, 0.5, 0.2591], ["H", 0.5, 0.8333, 0.2591], ["H", 0.6667, 0.6667, 0.2591], ["H", 0.6667, 0.1667, 0.2591], ["H", 0.8333, 0.5, 0.2591], ["H", 0.0, 0.8333, 0.2591], ["H", 1.0, 0.3333, 0.2591], ["O", 0.3755, 0.8794, 0.855], ["O", 0.1562, 0.6765, 0.8845], ["Si", 0.1744, 0.2069, 0.8189], ["La", 0.8972, 0.7819, 0.7297], ["Si", 0.4873, 0.3324, 0.7101], ["La", 0.278, 0.4782, 0.6758], ["O", 0.9466, 0.7127, 0.772], ["O", 0.8104, 0.9317, 0.8703], ["La", 0.8039, 0.8588, 0.9231], ["La", 0.1378, 0.466, 0.868], ["Si", 0.9942, 0.1558, 0.6542], ["O", 0.4746, 0.1812, 0.7012], ["O", 0.5032, 0.4947, 0.9616], ["O", 0.8791, 0.2094, 0.9592], ["N", 0.4834, 0.4875, 0.645], ["O", 0.6253, 0.6589, 0.9057], ["O", 0.3561, 0.514, 0.8838], ["O", 0.0002, 0.4756, 0.6433], ["N", 0.4523, 0.4926, 0.7993], ["La", 0.5935, 0.8358, 0.6735], ["La", 0.7017, 0.5911, 0.793], ["N", 0.746, 0.0419, 0.8217], ["N", 0.7899, 0.6368, 0.6477], ["La", 0.4268, 0.9705, 0.7318], ["La", 0.598, 0.1362, 0.8497], ["La", 0.0018, 0.6507, 0.6672], ["O", 0.8462, 0.3931, 0.7733], ["O", 0.0183, 0.5186, 0.8305], ["O", 0.6791, 0.715, 0.7538], ["O", 0.4904, 0.9767, 0.9606], ["N", 0.6406, 0.3857, 0.8264], ["O", 0.191, 0.1711, 0.9147], ["La", 0.446, 0.2391, 0.7883], ["La", 0.4243, 0.5808, 0.7477], ["La", 0.0588, 0.5414, 0.7479], ["O", 0.1339, 0.2911, 0.6403], ["O", 0.8129, 0.3222, 0.7186], ["N", 0.5956, 0.9423, 0.82], ["La", 0.2304, 0.0782, 0.6747], ["La", 0.0526, 0.7088, 0.9291], ["O", 0.3564, 0.6968, 0.9644], ["O", 0.6374, 0.8458, 0.9618], ["O", 0.8502, 0.6903, 0.958], ["O", 0.3372, 0.7032, 0.6436], ["N", 0.0111, 0.0746, 0.8289], ["Si", 0.3385, 0.8529, 0.6554], ["Si", 0.034, 0.3421, 0.95], ["O", 0.0224, 0.0266, 0.9596], ["O", 0.0439, 0.3562, 0.9153], ["La", 0.0894, 0.1889, 0.7366], ["N", 0.2945, 0.1773, 0.8361], ["O", 0.9456, 0.9712, 0.7579], ["O", 0.3543, 0.6301, 0.8344], ["Si", 0.7804, 0.2603, 0.7509], ["Si", 0.8393, 0.9653, 0.8355], ["O", 0.8402, 0.3047, 0.8631], ["La", 0.4327, 0.1152, 0.9236], ["O", 0.6202, 0.454, 0.6912], ["O", 0.4684, 0.7939, 0.9172], ["N", 0.2439, 0.5651, 0.7811], ["Si", 0.2255, 0.8299, 0.8693], ["Si", 0.1672, 0.1667, 0.9489], ["Si", 0.6316, 0.4907, 0.656], ["O", 0.1181, 0.8379, 0.8459], ["La", 0.9302, 0.2992, 0.8112], ["O", 0.3342, 0.31, 0.7001], ["O", 0.6059, 0.066, 0.8949], ["O", 0.9612, 0.8166, 0.9032], ["La", 0.0995, 0.0195, 0.8745], ["Si", 0.4912, 0.8364, 0.9504], ["O", 0.3271, 0.8316, 0.6899], ["O", 0.3025, 0.162, 0.9626], ["O", 0.0049, 0.0204, 0.6423], ["O", 0.1222, 0.9879, 0.7122], ["La", 0.7134, 0.9405, 0.772], ["O", 0.4713, 0.6523, 0.6984], ["N", 0.195, 0.8611, 0.6441], ["O", 0.6458, 0.299, 0.9573], ["O", 0.8838, 0.1938, 0.7584], ["O", 0.0158, 0.1649, 0.6879], ["O", 0.1977, 0.186, 0.7837], ["O", 0.7915, 0.8171, 0.8179], ["La", 0.6952, 0.2079, 0.6771], ["O", 0.1814, 0.4478, 0.7217], ["N", 0.5002, 0.9883, 0.646], ["O", 0.2466, 0.935, 0.8964], ["La", 0.3673, 0.5302, 0.9309], ["O", 0.8746, 0.5113, 0.9079], ["Si", 0.3095, 0.5086, 0.8083], ["La", 0.36, 0.8086, 0.8031], ["La", 0.6683, 0.4928, 0.9295], ["O", 0.0427, 0.487, 0.9619], ["O", 0.6373, 0.0075, 0.7034], ["La", 0.8573, 0.5287, 0.8564], ["O", 0.6208, 0.1478, 0.7597], ["O", 0.5078, 0.3716, 0.7438], ["O", 0.3079, 0.9768, 0.778], ["O", 0.6422, 0.3503, 0.6427], ["O", 0.8479, 0.1459, 0.6431], ["O", 0.0077, 0.6584, 0.7145], ["N", 0.1769, 0.3594, 0.8249], ["La", 0.7846, 0.2643, 0.9129], ["La", 0.0776, 0.921, 0.7953], ["N", 0.5563, 0.3051, 0.8944], ["La", 0.5262, 0.7783, 0.869], ["La", 0.4606, 0.3891, 0.8574], ["N", 0.1664, 0.316, 0.9613], ["O", 0.4733, 0.8222, 0.7577]]}, "definitions": "The barrier for holes is the channel's valence edge less the insulator's, and that for electrons is the insulator's conduction edge less the channel's. By our own rule, the glass's valence edge passes over one filled level for every 20 anions, which in oxides usually puts it 0.2 to 0.7 eV under the highest, and with nitrogen can put it further. Its conduction edge passes over up to as many empty levels that are spread over fewer than ten atoms.", "run_times": ["r²SCAN and HSE06 on the channel's crystal (4 atoms): 11 s on 16 vCPUs (Intel Xeon).", "melt, quench and vibrations of the glass with PET-MAD, 6 runs (100 atoms): 1,238 to 1,759 s each on 4 vCPUs (AMD EPYC).", "r²SCAN relaxation of the glass in the DFT code, 6 runs (100 atoms): 263 to 801 s each on 16 vCPUs (Intel Xeon).", "levels of the glass in the DFT code, once with HSE06 and twice with dielectric-dependent PBE0, 6 runs (100 atoms): 248 to 489 s each on 16 vCPUs (AMD EPYC, Intel Xeon).", "melt and quench of the insulator on the channel with PET-MAD, 10 runs (276 atoms): 1,114 to 1,629 s each on 16 vCPUs (AMD EPYC).", "r²SCAN relaxation of the stack in the DFT code, 10 runs (366 atoms): 523 to 2,220 s each on 16 vCPUs (Intel Xeon)."]}